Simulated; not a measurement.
{"formula": "Sr2Au4Ga3Ge", "space_group": "P-4m2", "property": "Mössbauer parameters", "of": {"nucleus": "197Au"}, "method": {"name": "r²SCAN", "program": "dft", "known_error": "Those of linear gold(I) were 11 to 38% too small, and those of square-planar gold(III) up to 1.9 mm/s off, most of all where the measured one is near zero."}, "notes": ["Spin–orbit coupling is left out, which can move the gradients at and beside Au. In our tests it moved some heavy elements' by next to nothing, and Bi's in Bi₂Se₃ by over half.", "The line was fitted to shifts from −1.47 to +2.45 mm/s, so one outside that range may be further off."], "caution": "Some of these results are doubtful; see the notes after them.", "values": {"sites": {"Au1": {"isomer_shift_mm_per_s": null, "quadrupole_splitting_mm_per_s": 0.83, "Vzz_1e21_V_per_m2": 7.78, "asymmetry": 0, "Vzz_axis": "along c"}, "Au2": {"isomer_shift_mm_per_s": null, "quadrupole_splitting_mm_per_s": 0.91, "Vzz_1e21_V_per_m2": 8.57, "asymmetry": 0, "Vzz_axis": "along c"}, "Au3": {"isomer_shift_mm_per_s": null, "quadrupole_splitting_mm_per_s": 0.51, "Vzz_1e21_V_per_m2": 4.4, "asymmetry": 0.72, "Vzz_axis": "at right angles to c"}}}, "structure": {"cell": {"a": 4.531, "c": 10.443}, "sites": [["Sr", "2g", 0, 0.5, 0.2519], ["Au", "1a", 0, 0, 0], ["Au", "1b", 0.5, 0.5, 0], ["Au", "2g", 0, 0.5, 0.63], ["Ga", "1c", 0.5, 0.5, 0.5], ["Ga", "2g", 0, 0.5, 0.8761], ["Ge", "1d", 0, 0, 0.5]], "relaxed_in": "r²SCAN", "starting_structure": "a calculated one from the Alexandria database"}, "ground_state": {"method": "r²SCAN", "program": "dft", "energy_above_hull_meV_per_atom": 9, "magnetic_order": "none"}, "notes_on_the_results": {"notes": ["The parameters are for atoms at rest. Velocities are for the γ ray of 77.3 keV. The splitting has the sign of eQVzz, for the ground level's tabulated quadrupole moment Q of +547 mb (Stone, IAEA, INDC(NDS)-0833, 2021). A site's number counts its element's sites in the structure's order.", "At Au1 the isomer shift comes out as +3.81 mm/s.", "At Au2 the isomer shift comes out as +3.80 mm/s.", "At Au2, a coarser mesh of k-points changes the quadrupole splitting by 0.05 mm/s.", "At Au3 the isomer shift comes out as +4.21 mm/s.", "At Au3, a coarser mesh of k-points changes the quadrupole splitting by 0.04 mm/s.", "By Löwdin's projections in the DFT code, Au1's d orbitals hold 9.60 electrons, and dxy + dx²−y² − (dxz + dyz)/2 − dz² is −0.01, with z along the axis of Vzz; Au2's d orbitals hold 9.61 electrons, and dxy + dx²−y² − (dxz + dyz)/2 − dz² is −0.01, with z along the axis of Vzz; Au3's d orbitals hold 9.55 electrons, and dxy + dx²−y² − (dxz + dyz)/2 − dz² is +0.01, with z along the axis of Vzz. These counts move charge from anions to cations, so they compare only between sites with like neighbours, and to about 0.03 electron. A positive imbalance makes Vzz more positive, but uneven p orbitals, which aren't counted, often outweigh it.", "The isomer shift is against a source in Pt, from the density at the nucleus by a straight line that is fitted to the measured shifts of 12 sites. It misses those by nearly a fifth of their range, so the shift isn't given as a value."]}, "run_times": {"this_property": ["r²SCAN single point with electric field gradients (10 atoms, 1,960 k-points): 2.7 min on 4 vCPUs (Intel Xeon).", "r²SCAN single point with electric field gradients on a coarser k-mesh as a check (10 atoms, 864 k-points): 35 s on 4 vCPUs (Intel Xeon).", "r²SCAN single point (10 atoms, 432 k-points): 52 s on 4 vCPUs (AMD EPYC).", "Together these used 17 vCPU-minutes."]}}